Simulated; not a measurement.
{"formula": "NaPu3S4", "space_group": "Cmmm", "property": "magnetic ground state among collinear orders", "method": {"name": "r²SCAN", "program": "dft", "known_error": "On compounds of Ce, Yb and the actinides in our tests, it told rightly whether a magnet has a net moment or is an antiferromagnet in 29 of 41, and gave moments to 30 of 43 that have no magnetic order."}, "notes": ["The moments are spins alone, and a site's is that within a sphere whose radius is about 0.4 of its atom's shortest bond.", "A label such as Pu1 counts that element's sites, in the structure's order.", "The values with spin–orbit coupling rest on a further run, with no atom moved and the spins started along c. All the others leave it out. A small change in an actinide's spin doesn't show that the coupling matters little.", "The polarisation is averaged over about 0.1 eV.", "A partly filled 5f shell has several states in r²SCAN, and a calculation can end in one that is up to 0.1 eV per atom above the lowest, with another gap and another ranking of the magnetic orders. In our tests, r²SCAN's volumes for metals with moments on plutonium ran from 6% too small to 10% too large.", "The moments on plutonium are the spins alone, without the orbital moment, which opposes the spin and is usually as large or larger. The real moments on plutonium, and their order, may be quite different, and in many such metals they vanish. With five 5f electrons plutonium's real moment is about 1 μB at most, and with six it is zero, so a larger spin here doesn't mean a larger real moment.", "The fillings of the 5f orbitals in these states weren't compared, so some of the difference between them may not be a coupling of the spins.", "r²SCAN can give a metal moments that are too large, or that the real one lacks, and can choose the wrong order."], "caution": "Some of these results are doubtful; see the notes after them.", "structure": {"cell": {"a": 8.129, "b": 11.378, "c": 4.013}, "sites": [["Na", "2a", 0, 0, 0], ["Pu", "2b", 0.5, 0, 0], ["Pu", "4f", 0.25, 0.25, 0.5], ["S", "4h", 0.2549, 0, 0.5], ["S", "4i", 0, 0.2506, 0]], "relaxed_in": "r²SCAN", "starting_structure": "a calculated one from the Alexandria database"}, "values": {"magnetic_order": "ferromagnetic", "kind_of_order_is_decided_in_this_method": true, "net_moment_μB_per_formula_unit": 16.98, "magnetisation_T": 1.07, "site_moments_μB": {"Pu1": 5.0, "Pu2": 5.05, "S1": -0.06, "S2": -0.06}, "spin_polarisation_at_fermi_level_percent": 93, "with_spin_orbit": {"sizes_of_spin_moments_μB": {"Pu": 4.83}, "net_spin_moment_μB_per_formula_unit": 16.38}, "without_it_on_the_same_k_points": {"sizes_of_spin_moments_μB": {"Pu": 5.03}, "net_spin_moment_μB_per_formula_unit": 16.98}, "list_of_orders": [{"order": "parallel spins", "energy_meV_per_magnetic_atom": 0}, {"order": "spins opposed in none of the Pu1–Pu1 pairs at 4.02 Å, half of the Pu1–Pu2 pairs at 4.04 Å, none of the Pu2–Pu2 pairs at 5.70 Å and all at 5.72 Å", "energy_meV_per_magnetic_atom": 61}, {"order": "spins opposed in all of the Pu1–Pu1 pairs at 4.02 Å, half of the Pu1–Pu2 pairs at 4.04 Å, none of the Pu2–Pu2 pairs at 5.70 Å and none at 5.72 Å", "energy_meV_per_magnetic_atom": 72}, {"order": "spins opposed in none of the Pu1–Pu1 pairs at 4.02 Å, half of the Pu1–Pu2 pairs at 4.04 Å, all of the Pu2–Pu2 pairs at 5.70 Å and all at 5.72 Å", "energy_meV_per_magnetic_atom": 87}]}, "ground_state": {"method": "r²SCAN", "program": "dft", "energy_above_hull_meV_per_atom": 3}, "notes_on_the_results": {"notes": ["By their coarse meshes of k-points, the list's energies can be several meV off.", "The pairs that S bridges at over 140° are Pu–S–Pu at 5.69 Å (178°) and 5.71 Å (180°).", "This is the lowest state found from nine collinear starts. The list's distances and energies, per Pu, are from rougher runs with fewer k-points, on the structure relaxed from parallel spins. With the two compared states relaxed and with the full k-points, the best other state lies 60 meV per Pu higher. The list leaves out further states, from +92 up.", "It isn't a half-metal: the minority spin has a gap of 2.76 eV, but the Fermi level lies 0.12 eV above it. DFT can miss strong correlation in the 5f bands of plutonium, so the real states at the Fermi level may be quite different.", "Spin–orbit coupling takes the ground state's density of states at the Fermi level from 0.60 to 0.73 per eV per atom."]}}